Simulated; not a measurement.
{"formula": "CrPd12Cu6", "space_group": "R-3", "property": "electric field gradients and quadrupole couplings", "method": {"name": "r²SCAN", "program": "our DFT code", "known_error": "In our tests on 74 crystals, none a known magnet or with a U, 83 quadrupole couplings lay typically 10% from the measured ones, but small ones can be far off, and in four salts with nearly degenerate d orbitals Fe's Mössbauer splittings were mostly 1.6 to 3 times too large."}, "notes": ["The gradients are for atoms at rest. Vzz is the tensor's principal value of largest size. A coupling is the size of eQVzz/h, for the isotope's tabulated quadrupole moment Q (Stone, IAEA, INDC(NDS)-0833, 2021). A site's number counts its element's sites in the structure's order.", "The gradients are those of the magnetic state, whose order, uneven filling of the orbitals or slight distortion can give a site a gradient or an asymmetry that the structure's symmetry forbids. Where it makes a site's atoms differ, the largest is given. An NQR line leaves out the hyperfine field of that order, which would split it.", "The remaining notes are on the crystal's structure and ground state.", "r²SCAN puts the magnetic metals Cr, Fe and Co too low in energy beside many of their compounds, so one that has been made can seem unstable, most of all where that element is among its competing phases.", "r²SCAN can give a metal moments that are too large, or that the real one lacks, and can choose the wrong order."], "caution": "Some of these results are doubtful; see the notes after them.", "values": {"sites": {"Cr": {"Vzz_1e21_V_per_m2": -0.53, "asymmetry": 0.0, "isotope": "53Cr", "quadrupole_coupling_size_MHz": 1.92, "highest_NQR_line_MHz": 0.962}, "Pd1": {"Vzz_1e21_V_per_m2": 2.09, "asymmetry": 0.67, "isotope": "105Pd", "quadrupole_coupling_size_MHz": 33.4, "highest_NQR_line_MHz": 9.32}, "Pd2": {"Vzz_1e21_V_per_m2": 2.05, "asymmetry": 0.53, "isotope": "105Pd", "quadrupole_coupling_size_MHz": 32.7, "highest_NQR_line_MHz": 9.36}, "Cu": {"Vzz_1e21_V_per_m2": 0.65, "asymmetry": 0.72, "Vzz_axis": "at 36° to its shortest bond (to Pd)", "isotope": "63Cu", "quadrupole_coupling_size_MHz": 3.46, "highest_NQR_line_MHz": 1.87}}}, "structure": {"cell": {"a": 11.75, "c": 6.627}, "sites": [["Cr", "3a", 0, 0, 0], ["Pd", "18f", 0.0144, 0.1414, 0.6656], ["Pd", "18f", 0.0671, 0.5609, 0.6709], ["Cu", "18f", 0.0346, 0.2808, 0.3292]], "relaxed_in": "r²SCAN", "starting_structure": "a calculated one from the Alexandria database"}, "ground_state": {"method": "r²SCAN", "program": "our DFT code", "energy_above_hull_meV_per_atom": 27, "magnetic_order": "antiferromagnetic"}, "notes_on_the_results": {"notes": ["By Löwdin's projections, Cu's d orbitals hold 9.78 electrons, and dxy + dx²−y² − (dxz + dyz)/2 − dz² is 0.00, with z along the axis of Vzz. These counts move charge from anions to cations, so they compare only between sites with like neighbours, and to about 0.03 electron. A positive imbalance makes Vzz more positive, but uneven p orbitals, which aren't counted, often outweigh it.", "The gradient at Pd1 and Pd2 is what is left of large parts that cancel. In our repeats of gradients over 0.3 × 10²¹ V/m² that passed our other checks, our DFT code's and VASP's sizes differed by over a quarter at 3 of 36 sites of Pd and 12 of 55 of Pt.", "At Cr, Pd1 and Pd2, a coarser mesh of k-points may change the gradient by up to a quarter, or by 0.04 × 10²¹ V/m² where it is small."]}, "run_times": {"this_property": ["Our DFT code, r²SCAN single point with electric field gradients, 2 runs (38 atoms, spin-polarised): 70 s (196 k-points) and 1.7 min (5×5×5 k-mesh) on 16 vCPUs.", "Our DFT code, r²SCAN single point (38 atoms, 196 k-points, spin-polarised): 2.0 min on 16 vCPUs (AMD EPYC).", "Together these used 78 vCPU-minutes."]}}